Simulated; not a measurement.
{"formula": "Bi3ScMo2O12", "space_group": "C2/c", "property": "electric field gradients and quadrupole couplings", "method": {"name": "r²SCAN", "program": "dft", "known_error": "In our tests on 74 crystals, 83 quadrupole couplings of various elements lay typically 10% from the measured ones, and within 25% four times in five, though small ones can be far off."}, "notes": ["The gradients are for atoms at rest. Vzz is the tensor's principal value of largest size. A coupling is the size of eQVzz/h, for the isotope's tabulated quadrupole moment Q (Stone, IAEA, INDC(NDS)-0833, 2021, and for Bi arXiv:2503.19488). A site's number counts its element's sites in the structure's order. The gradients are calculated with harder PAW data than usual, which can change the gradients at elements other than Bi by about a tenth.", "Spin–orbit coupling is left out, which can move the gradients at and beside Bi. In our tests it moved some heavy elements' by next to nothing, and Bi's in Bi₂Se₃ by over half.", "The remaining notes are on the crystal's structure and ground state.", "With spin–orbit coupling a gap in r²SCAN is usually too narrow, so it needn't be nearer the real one than the gap without."], "caution": "Some of these results are doubtful; see the notes after them.", "values": {"sites": {"Bi1": {"Vzz_1e21_V_per_m2": -49.1, "asymmetry": 0.7, "Vzz_axis": "along b", "isotope": "209Bi", "quadrupole_coupling_size_MHz": 501, "highest_NQR_line_MHz": 80.2}, "Bi2": {"Vzz_1e21_V_per_m2": 27.6, "asymmetry": 0.96, "Vzz_axis": "at 74° to its shortest bond (to O)", "isotope": "209Bi", "quadrupole_coupling_size_MHz": 282, "highest_NQR_line_MHz": 43.3}, "Sc": {"Vzz_1e21_V_per_m2": -4.17, "asymmetry": 0.04, "isotope": "45Sc", "quadrupole_coupling_size_MHz": 22.2, "highest_NQR_line_MHz": 4.76}, "Mo": {"Vzz_1e21_V_per_m2": 4.59, "asymmetry": 0.59, "isotope": "95Mo", "quadrupole_coupling_size_MHz": 2.44, "highest_NQR_line_MHz": 0.691}, "O1": {"Vzz_1e21_V_per_m2": -6.04, "asymmetry": 0.83, "isotope": "17O", "quadrupole_coupling_size_MHz": 3.74, "highest_NQR_line_MHz": 1.02}, "O2": {"Vzz_1e21_V_per_m2": -3.49, "asymmetry": 0.88, "isotope": "17O", "quadrupole_coupling_size_MHz": 2.16, "highest_NQR_line_MHz": 0.582}, "O3": {"Vzz_1e21_V_per_m2": 1.68, "asymmetry": 0.77, "isotope": "17O", "quadrupole_coupling_size_MHz": 1.04, "highest_NQR_line_MHz": 0.286}, "O4": {"Vzz_1e21_V_per_m2": -3.75, "asymmetry": 0.94, "isotope": "17O", "quadrupole_coupling_size_MHz": 2.32, "highest_NQR_line_MHz": 0.62}, "O5": {"Vzz_1e21_V_per_m2": -2.81, "asymmetry": 0.58, "isotope": "17O", "quadrupole_coupling_size_MHz": 1.74, "highest_NQR_line_MHz": 0.493}, "O6": {"Vzz_1e21_V_per_m2": 3.03, "asymmetry": 0.72, "isotope": "17O", "quadrupole_coupling_size_MHz": 1.88, "highest_NQR_line_MHz": 0.52}}}, "structure": {"cell": {"a": 17.03, "b": 11.61, "c": 5.316, "beta": 104.54}, "sites": [["Bi", "4e", 0, 0.1621, 0.25], ["Bi", "8f", 0.1542, 0.3823, 0.4339], ["Sc", "4e", 0, 0.5897, 0.25], ["Mo", "8f", 0.1695, 0.1271, 0.9302], ["O", "8f", 0.0487, 0.2945, 0.53], ["O", "8f", 0.0822, 0.4764, 0.0843], ["O", "8f", 0.097, 0.0422, 0.7222], ["O", "8f", 0.1174, 0.2145, 0.1233], ["O", "8f", 0.216, 0.2129, 0.7356], ["O", "8f", 0.2488, 0.0451, 0.1346]], "relaxed_in": "r²SCAN", "starting_structure": "a calculated one from the Materials Project"}, "ground_state": {"method": "r²SCAN", "program": "dft", "energy_above_hull_meV_per_atom": 0, "magnetic_order": "none"}, "notes_on_the_results": {"notes": ["By Löwdin's projections, Bi1's p orbital along the axis of Vzz holds 0.62 electrons, and the two across it 0.47 each on average; Bi2's p orbital along the axis of Vzz holds 0.48 electrons, and the two across it 0.53 each on average. These counts move charge from anions to cations, so they compare only between sites with like neighbours, and to about 0.03 electron. In our tests an imbalance of under 0.2 electron followed the gradient poorly.", "Where the asymmetry is near 1, Vzz's sign and axis say little.", "The remaining notes are on the crystal's structure and ground state.", "The ground state's band edges weren't searched for again with spin–orbit coupling, so its gap with that may be too wide.", "Without spin–orbit coupling, a wide gap in r²SCAN of an oxide of Bi is typically within about 10% of the measured edge of absorption."]}, "run_times": {"this_property": ["r²SCAN single point with electric field gradients (36 atoms, 105 k-points, 800 eV cutoff): 57 s on 16 vCPUs (AMD EPYC).", "r²SCAN single point (36 atoms, 105 k-points): 29 s on 16 vCPUs (AMD EPYC).", "Together these used 23 vCPU-minutes."]}}